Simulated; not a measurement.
{"formula": "BaIr4S8", "space_group": "C2/m", "property": "spin–orbit splittings at the band edges", "method": {"name": "r²SCAN with spin–orbit coupling", "program": "dft", "known_error": "In our tests on 11 semiconductors with no atom heavier than tellurium, r²SCAN's split-off energies were typically 5% under the measured ones (in Carrier and Wei, arXiv:cond-mat/0403409), while its gaps are usually too narrow, and its spin splittings have had only one test against measurement (Sakano et al., arXiv:1205.3005)."}, "notes": ["The bands, and so the gap, were made self-consistent with spin–orbit coupling, with no atom moved.", "The crystal has an inversion, which with time reversal keeps every level twofold, so no band's spins are split.", "Coordinates of k are in the reciprocal axes of the conventional cell.", "The remaining notes are on the crystal's structure and ground state.", "The gap in r²SCAN is typically 20 to 30% too narrow, by our tests."], "values": {"r²SCAN_gap_without_the_coupling_eV": 1.13, "r²SCAN_gap_with_the_coupling_eV": 1.05, "valence_top_at": "zone-boundary point k = (0, 0, 0.5)", "conduction_bottom_at": "near k = (0.25, 0, −0.14)", "valence_spin_splitting_meV": 0, "valence_spin_splitting_coefficient_α_eV_Å": 0, "conduction_spin_splitting_meV": 0, "conduction_spin_splitting_coefficient_α_eV_Å": 0}, "structure": {"cell": {"a": 15.326, "b": 3.638, "c": 11.002, "beta": 128.4}, "sites": [["Ba", "2a", 0, 0, 0], ["Ir", "4i", 0.1324, 0, 0.4658], ["Ir", "4i", 0.3357, 0, 0.1819], ["S", "4i", 0.0477, 0, 0.761], ["S", "4i", 0.2954, 0, 0.9309], ["S", "4i", 0.3341, 0, 0.6493], ["S", "4i", 0.3949, 0, 0.4291]], "relaxed_in": "r²SCAN", "starting_structure": "a calculated one from the Alexandria database"}, "ground_state": {"method": "r²SCAN", "program": "dft", "energy_above_hull_meV_per_atom": 0, "magnetic_order": "none"}, "notes_on_the_results": {"notes": ["Without the coupling, neither edge is a threefold level that lies clear of the other bands, so no split-off energy is given."]}, "run_times": {"this_property": ["r²SCAN+SOC single point with band energies (13 atoms, 48 k-points, with a search for the band edges over many further k-points): 22 s on 16 vCPUs (AMD EPYC)."]}}